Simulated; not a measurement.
{"material": "Ag(111) on Mo-ended Mo₂B(001) (CuAl₂ structure)", "family": "metal films on borides", "design": {"metal": "Ag(111)", "substrate": "Mo2B(001):Mo"}, "interface": "Ag(111) on Mo-ended Mo₂B(001) (CuAl₂ structure)", "metal_structure": "fcc", "model": "A clean film on a clean face, at 0 K. It is strained to a common cell with at least six of its atoms to a layer, and never to a smaller one or a multiple of that, even where the two lattices match, so it usually meets the face at many different sites. The work of adhesion is the work to part them, or twice the metal's surface energy if that is less. The contact angle follows from it by the Young–Dupré equation.", "method": "r²SCAN+rVV10 with PAW at 450 eV, in the DFT code. The learned potential PET-MAD searched for the face's reconstruction and the film's placing, and DFT relaxed the lowest that it found, with the ceramic's lower half held and the film's outer layers rigid. There is no dipole correction. Each material's crystal and surface energy, and an insulator's band edges, were calculated once beforehand, and aren't among this design's timed runs.", "check_against_measurements": {"summary": "The work of adhesion was compared with published wetting, mostly read at second hand (Samsonov 1973, Passerone 2006 and 2007, and others). Nearly all is of liquid drops, whose works were divided by 0.78, the median ratio of the liquids' measured tensions to the calculated surface energies. On 18 pairs, changes were 1.21 J/m² off, against 1.36 for predicting none. All 18 were calculated to wet fully, though 13 were measured at over 90°, perhaps on oxidised faces. Each value is then twice the metal's surface energy, whatever the substrate. With one disputed pair, Cu on TiB₂, the method is no better than predicting no change. The height is unchecked. Those pairs are all on TiB₂, ZrB₂ and HfB₂, so the other borides are unchecked, as are films of Sb, Bi and compounds.", "properties": {"work of adhesion": {"bar": "missed, with an error in a change of 1.21 J/m² where at most 0.45 was allowed, and 55% of signs right where 80% were needed", "least_change_taken_as_resolved": "1.3 J/m²"}}}, "warnings": ["This face's ending names its highest atoms, or an ionic crystal's highest cation, which needn't make up its whole outer plane."], "work_of_adhesion_J_per_m2": 2.48, "work_to_part_J_per_m2": 3.12, "work_to_part_before_sides_relax_J_per_m2": 3.22, "work_to_part_by_PET_MAD_J_per_m2": 2.45, "given_back_as_sides_relax_J_per_m2": {"film": 0.04, "ceramic": 0.06}, "contact_angle_degrees": 0, "metal_surface_energy_J_per_m2": 1.24, "ceramic_surface_energy_mean_of_both_faces_J_per_m2": 3.36, "first_layer_above_highest_ceramic_atom_angstrom": 2.41, "first_layer_to_nearest_ceramic_atom": {"Ag–Mo": {"least_angstrom": 2.75, "mean_angstrom": 2.82, "film_atoms": 13, "film_atoms_near_the_least": 13, "near_means_within_angstrom": 0.35}, "Ag–B": {"least_angstrom": 3.54, "mean_angstrom": 3.86, "film_atoms": 13, "film_atoms_near_the_least": 8, "near_means_within_angstrom": 0.35}}, "in_the_top_angstrom_of_a_cell_of_the_bare_face": "4 Mo and 1 B", "area_angstrom2": 91.7, "film_principal_strains": [0.0494, -0.0649], "angle_as_laid_between_film_shortest_in_plane_bond_and_face_shortest_repeat_degrees": 8.1, "k_mesh": [4, 2, 1], "crystals": ["Mo₂B is indexed in I4/mcm, with a = 5.530 Å, c = 4.740 Å, as DFT relaxed it. It started from the Crystallography Open Database's entry 1511240, which PET-MAD relaxed first."], "structure_relaxed_by_PET_MAD": {"cell_angstrom": [[5.53, 5.53, 0.0], [-11.06, 5.53, 0.0], [0.0, 0.0, 28.437]], "elements": ["Mo", "Mo", "Mo", "Mo", "Mo", "Mo", "Mo", "Mo", "Mo", "Mo", "Mo", "Mo", "B", "B", "B", "B", "B", "B", "Mo", "Mo", "Mo", "Mo", "Mo", "Mo", "Mo", "Mo", "Mo", "Mo", "Mo", "Mo", "B", "B", "B", "B", "B", "B", "Mo", "Mo", "Mo", "Mo", "Mo", "Mo", "Mo", "Mo", "Mo", "Mo", "Mo", "Mo", "B", "B", "B", "B", "B", "B", "Mo", "Mo", "Mo", "Mo", "Mo", "Mo", "Mo", "Mo", "Mo", "Mo", "Mo", "Mo", "B", "B", "B", "B", "B", "B", "Ag", "Ag", "Ag", "Ag", "Ag", "Ag", "Ag", "Ag", "Ag", "Ag", "Ag", "Ag", "Ag", "Ag", "Ag", "Ag", "Ag", "Ag", "Ag", "Ag", "Ag", "Ag", "Ag", "Ag", "Ag", "Ag", "Ag", "Ag", "Ag", "Ag", "Ag", "Ag", "Ag", "Ag", "Ag", "Ag", "Ag", "Ag", "Ag", "Ag", "Ag", "Ag", "Ag", "Ag", "Ag", "Ag", "Ag", "Ag", "Ag", "Ag", "Ag", "Ag"], "positions_angstrom": [[-1.846, 4.481, 13.267], [-7.405, 4.494, 13.292], [3.572, 4.465, 13.311], [-4.465, 3.732, 13.267], [-4.483, 9.175, 13.322], [0.966, 3.595, 13.276], [1.858, 6.541, 13.29], [-3.638, 6.596, 13.274], [-9.143, 6.584, 13.31], [-1.087, 1.842, 13.321], [-1.006, 7.399, 13.245], [-6.508, 7.456, 13.291], [-2.77, 2.751, 11.971], [-2.758, 8.31, 11.948], [-8.298, 8.287, 11.951], [-5.534, 5.561, 12.351], [-0.01, -0.015, 12.413], [0.004, 5.514, 12.323], [0.911, 7.326, 10.951], [-4.622, 7.335, 10.953], [0.897, 1.774, 10.975], [-1.785, 0.894, 10.968], [-1.793, 6.44, 10.948], [-7.319, 6.434, 10.963], [-0.91, 3.724, 10.945], [-6.43, 3.746, 10.955], [-6.434, 9.279, 10.976], [-3.732, 4.627, 10.953], [-3.752, 10.167, 10.972], [1.788, 4.618, 10.958], [-2.763, 2.759, 9.86], [-2.762, 8.305, 9.879], [2.764, 2.761, 9.889], [-5.526, 5.533, 9.66], [-0.002, -0.002, 9.646], [-0.0, 5.528, 9.661], [-1.828, 4.593, 8.545], [-7.358, 4.593, 8.545], [3.703, 4.593, 8.545], [-4.593, 3.702, 8.545], [-4.593, 9.233, 8.545], [0.938, 3.702, 8.545], [1.828, 6.468, 8.545], [-3.702, 6.468, 8.545], [-9.233, 6.468, 8.545], [-0.938, 1.828, 8.545], [-0.938, 7.358, 8.545], [-6.468, 7.358, 8.545], [-5.53, 5.53, 7.391], [-11.06, 5.53, 7.391], [0.0, 5.53, 7.391], [-2.765, 2.765, 7.383], [-2.765, 8.295, 7.383], [-8.295, 8.295, 7.383], [0.929, 7.368, 6.202], [-4.601, 7.368, 6.202], [0.929, 1.838, 6.202], [-1.838, 0.929, 6.202], [-1.838, 6.459, 6.202], [-7.368, 6.459, 6.202], [-0.929, 3.692, 6.202], [-6.459, 3.692, 6.202], [-6.459, 9.222, 6.202], [-3.692, 4.601, 6.202], [-3.692, 10.131, 6.202], [1.838, 4.601, 6.202], [-2.765, 2.765, 5.5], [-2.765, 8.295, 5.5], [-8.295, 8.295, 5.5], [-5.53, 5.53, 5.506], [-11.06, 5.53, 5.506], [0.0, 5.53, 5.506], [-3.332, 10.139, 15.795], [0.941, 13.055, 15.805], [-0.27, 10.523, 15.631], [-4.992, 12.281, 15.791], [-6.207, 9.646, 15.793], [-2.058, 12.621, 15.824], [-7.868, 11.796, 15.799], [-3.611, 14.843, 15.858], [-9.728, 13.782, 15.809], [-11.037, 11.307, 15.506], [-6.683, 14.356, 15.819], [-12.74, 13.533, 15.822], [-8.462, 16.406, 15.767], [-1.896, 10.931, 18.165], [-3.202, 8.38, 18.214], [1.045, 11.346, 18.163], [-3.604, 13.073, 18.212], [-4.882, 10.526, 18.194], [-0.635, 13.489, 18.2], [-6.584, 12.652, 18.213], [-7.836, 10.104, 18.225], [-8.321, 14.746, 18.178], [-9.599, 12.175, 18.148], [-5.317, 15.194, 18.177], [-11.281, 14.328, 18.171], [-12.557, 11.77, 18.12], [-0.53, 11.783, 20.584], [-1.806, 9.231, 20.584], [-3.082, 6.678, 20.584], [-2.231, 13.91, 20.584], [-3.508, 11.358, 20.584], [-4.784, 8.805, 20.584], [-5.209, 13.485, 20.584], [-6.485, 10.932, 20.584], [-6.911, 15.612, 20.584], [-8.187, 13.059, 20.584], [-9.463, 10.507, 20.584], [-9.888, 15.186, 20.584], [-11.164, 12.634, 20.584], [-3.366, 9.798, 22.937], [0.888, 12.776, 22.937], [-0.388, 10.223, 22.937], [-5.067, 11.925, 22.937], [-6.343, 9.372, 22.937], [-2.089, 12.35, 22.937], [-8.045, 11.499, 22.937], [-3.791, 14.477, 22.937], [-9.746, 13.626, 22.937], [-11.023, 11.074, 22.937], [-6.769, 14.052, 22.937], [-12.724, 13.201, 22.937], [-8.47, 16.179, 22.937]]}, "structure_relaxed_by_DFT": {"cell_angstrom": [[5.53, 5.53, 0.0], [-11.06, 5.53, 0.0], [0.0, 0.0, 28.437]], "elements": ["Mo", "Mo", "Mo", "Mo", "Mo", "Mo", "Mo", "Mo", "Mo", "Mo", "Mo", "Mo", "B", "B", "B", "B", "B", "B", "Mo", "Mo", "Mo", "Mo", "Mo", "Mo", "Mo", "Mo", "Mo", "Mo", "Mo", "Mo", "B", "B", "B", "B", "B", "B", "Mo", "Mo", "Mo", "Mo", "Mo", "Mo", "Mo", "Mo", "Mo", "Mo", "Mo", "Mo", "B", "B", "B", "B", "B", "B", "Mo", "Mo", "Mo", "Mo", "Mo", "Mo", "Mo", "Mo", "Mo", "Mo", "Mo", "Mo", "B", "B", "B", "B", "B", "B", "Ag", "Ag", "Ag", "Ag", "Ag", "Ag", "Ag", "Ag", "Ag", "Ag", "Ag", "Ag", "Ag", "Ag", "Ag", "Ag", "Ag", "Ag", "Ag", "Ag", "Ag", "Ag", "Ag", "Ag", "Ag", "Ag", "Ag", "Ag", "Ag", "Ag", "Ag", "Ag", "Ag", "Ag", "Ag", "Ag", "Ag", "Ag", "Ag", "Ag", "Ag", "Ag", "Ag", "Ag", "Ag", "Ag", "Ag", "Ag", "Ag", "Ag", "Ag", "Ag"], "positions_angstrom": [[-1.674, 4.662, 13.237], [-7.394, 4.549, 13.251], [3.646, 4.581, 13.222], [-4.577, 3.842, 13.249], [-4.56, 9.193, 13.276], [0.772, 3.634, 13.212], [1.696, 6.432, 13.245], [-3.695, 6.483, 13.221], [-9.154, 6.499, 13.268], [-0.96, 1.726, 13.273], [-0.794, 7.398, 13.154], [-6.432, 7.44, 13.263], [-2.766, 2.771, 12.278], [-2.746, 8.287, 12.094], [-8.308, 8.298, 12.104], [-5.559, 5.574, 12.142], [0.024, -0.038, 12.199], [0.015, 5.526, 11.928], [0.976, 7.386, 10.905], [-4.59, 7.362, 10.914], [0.936, 1.805, 10.934], [-1.827, 0.947, 10.934], [-1.837, 6.487, 10.909], [-7.349, 6.469, 10.935], [-0.972, 3.673, 10.909], [-6.466, 3.721, 10.913], [-6.46, 9.24, 10.924], [-3.698, 4.582, 10.932], [-3.716, 10.132, 10.931], [1.84, 4.57, 10.926], [-2.763, 2.764, 9.696], [-2.767, 8.311, 9.762], [2.766, 2.755, 9.768], [-5.522, 5.536, 9.747], [-0.007, -0.0, 9.729], [0.005, 5.528, 9.828], [-1.828, 4.593, 8.545], [-7.358, 4.593, 8.545], [3.703, 4.593, 8.545], [-4.593, 3.702, 8.545], [-4.593, 9.233, 8.545], [0.938, 3.702, 8.545], [1.828, 6.468, 8.545], [-3.702, 6.468, 8.545], [-9.233, 6.468, 8.545], [-0.938, 1.828, 8.545], [-0.938, 7.358, 8.545], [-6.468, 7.358, 8.545], [-5.53, 5.53, 7.391], [-11.06, 5.53, 7.391], [0.0, 5.53, 7.391], [-2.765, 2.765, 7.383], [-2.765, 8.295, 7.383], [-8.295, 8.295, 7.383], [0.929, 7.368, 6.202], [-4.601, 7.368, 6.202], [0.929, 1.838, 6.202], [-1.838, 0.929, 6.202], [-1.838, 6.459, 6.202], [-7.368, 6.459, 6.202], [-0.929, 3.692, 6.202], [-6.459, 3.692, 6.202], [-6.459, 9.222, 6.202], [-3.692, 4.601, 6.202], [-3.692, 10.131, 6.202], [1.838, 4.601, 6.202], [-2.765, 2.765, 5.5], [-2.765, 8.295, 5.5], [-8.295, 8.295, 5.5], [-5.53, 5.53, 5.506], [-11.06, 5.53, 5.506], [0.0, 5.53, 5.506], [-3.368, 10.069, 15.714], [0.878, 12.973, 15.712], [-0.361, 10.431, 15.636], [-5.026, 12.223, 15.725], [-6.237, 9.595, 15.708], [-2.098, 12.561, 15.738], [-7.905, 11.751, 15.686], [-3.617, 14.78, 15.715], [-9.828, 13.678, 15.717], [-11.098, 11.222, 15.465], [-6.753, 14.286, 15.716], [-12.872, 13.401, 15.665], [-8.582, 16.272, 15.69], [-1.955, 10.863, 18.071], [-3.253, 8.307, 18.088], [0.993, 11.274, 18.079], [-3.647, 13.013, 18.098], [-4.927, 10.461, 18.092], [-0.68, 13.424, 18.083], [-6.633, 12.586, 18.095], [-7.883, 10.037, 18.093], [-8.382, 14.664, 18.07], [-9.649, 12.099, 18.04], [-5.358, 15.126, 18.04], [-11.354, 14.245, 18.049], [-12.617, 11.688, 18.0], [-0.586, 11.725, 20.428], [-1.862, 9.172, 20.428], [-3.138, 6.62, 20.428], [-2.288, 13.852, 20.428], [-3.564, 11.299, 20.428], [-4.84, 8.747, 20.428], [-5.265, 13.426, 20.428], [-6.542, 10.874, 20.428], [-6.967, 15.553, 20.428], [-8.243, 13.001, 20.428], [-9.519, 10.449, 20.428], [-9.945, 15.128, 20.428], [-11.221, 12.576, 20.428], [-3.422, 9.74, 22.781], [0.832, 12.717, 22.781], [-0.444, 10.165, 22.781], [-5.124, 11.866, 22.781], [-6.4, 9.314, 22.781], [-2.146, 12.292, 22.781], [-8.101, 11.441, 22.781], [-3.847, 14.419, 22.781], [-9.803, 13.568, 22.781], [-11.079, 11.016, 22.781], [-6.825, 13.994, 22.781], [-12.781, 13.143, 22.781], [-8.527, 16.12, 22.781]]}, "work_of_adhesion_is_capped": "The calculated work to part is larger than the metal's own work of cohesion, so the work of adhesion is the latter. The work to part is the interface's, and a margin of under about 0.1 J/m² doesn't settle which would break first.", "run_times": ["search of a film's placings with PET-MAD (124 atoms): 104 s on 16 vCPUs (AMD EPYC).", "r²SCAN+rVV10 relaxation of a slab, 5 runs (52 to 124 atoms): 77 to 715 s each on 16 vCPUs (AMD EPYC)."]}